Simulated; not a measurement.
{"formula": "Y2IrO6", "space_group": "P4_2/mnm", "property": "lattice thermal conductivity", "of": {"temperature_K": 300}, "method": {"name": "harmonic phonons by finite displacements in r²SCAN", "program": "Our DFT code for the forces and phonopy 4.13 for the interpolation, with our own scripts for the force constants and sums", "known_error": "In our tests of r²SCAN, 11 of 136 crystals with a measured structure had an imaginary mode, and in 7 crystals whose lowest mode was at 20i to 73i cm⁻¹, VASP's lay within 9 cm⁻¹ of it."}, "notes": ["Its magnetic state has less symmetry than its space group, as has any distortion that comes with it, which can split modes, and where it makes two kinds of one named point, the softer is listed.", "The values leave out spin–orbit coupling.", "The remaining notes are on the crystal's structure and ground state.", "With spin–orbit coupling a gap in r²SCAN is usually too narrow, so it needn't be nearer the real one than the gap without.", "The magnetic orders were compared without spin–orbit coupling, which is strong on Ir, and can change which is lowest.", "r²SCAN can choose the wrong magnetic order, or give one to a crystal that really has none."], "caution": "Some of these results are doubtful; see the notes after them.", "structure": {"cell": {"a": 4.944, "c": 9.927}, "sites": [["Y", "4e", 0, 0, 0.3318], ["Ir", "2a", 0, 0, 0], ["O", "4f", 0.2755, 0.2755, 0], ["O", "8j", 0.3155, 0.3155, 0.3552]], "relaxed_in": "r²SCAN", "starting_structure": "a calculated one from the Alexandria database"}, "values": {"conductivity_W_per_m_K": null}, "ground_state": {"method": "r²SCAN", "program": "our DFT code", "energy_above_hull_meV_per_atom": 74, "magnetic_order": "antiferromagnetic"}, "notes_on_the_results": {"notes": ["No conductivity was calculated, since the Boltzmann equation needs every phonon to be real.", "There are imaginary modes at 2 of the 6 wavevectors that were calculated. The lowest calculated mode is 41i cm⁻¹ at M. It has 67% of its kinetic energy on Y and 33% on O, and moves the atoms mostly perpendicular to c. So the crystal would distort at 0 K, unless zero-point motion prevents it. Heat can make such a structure stable, which harmonic phonons can't show.", "The remaining notes are on the crystal's structure and ground state.", "Another structure of this formula, one from Alexandria in space group P2_1/c, lies 36 meV per atom below the crystal.", "The ground state's band edges weren't searched for again with spin–orbit coupling, so its gap with that may be too wide.", "Without a U, the gap in r²SCAN of a compound with moments on an open d shell can be several times too narrow."]}, "run_times": {"this_property": ["Our DFT code, r²SCAN single point, 79 runs (spin-polarised): from 36 s (36 atoms, 144 k-points) to 2.2 min (72 atoms, 72 k-points) on 16 vCPUs (AMD EPYC), summing to 2.2 h.", "Our DFT code, PBEsol+U single point, 6 runs (36 atoms, 24 k-points, spin-polarised): 23 to 39 s each on 4 vCPUs (AMD EPYC), summing to 3.2 min.", "Our DFT code, PBEsol+U single point, 2 runs (36 atoms, spin-polarised): 16 s (90 k-points) and 26 s (128 k-points) on 16 vCPUs (AMD EPYC).", "Our DFT code, PBEsol+U search for the lowest filling of the orbitals (36 atoms, 8 k-points, spin-polarised, light settings): 16 s on 4 vCPUs (AMD EPYC).", "Our DFT code, PBEsol+U relaxation (36 atoms, 36 k-points, spin-polarised, 5 steps): 19 s on 16 vCPUs (AMD EPYC).", "Our DFT code, PBEsol+U single point with band energies, 3 runs (36 atoms, 90 k-points, spin-polarised): from 17 s (bands at 7 k-points) to 44 s (bands at 73 k-points) on 16 vCPUs (AMD EPYC), summing to 83 s.", "Our DFT code, PBEsol+U DFPT permittivity and Born charges with their ground state (36 atoms, 90 k-points, 144-point k-mesh for the density and further k-points of its own for the field's response, spin-polarised): 3.7 min on 32 vCPUs (AMD EPYC).", "phonopy, phonon spectrum and thermal properties from given force constants (18 atoms): 5 s on 4 vCPUs (AMD EPYC).", "phonopy, phonon density of states from given force constants (18 atoms): 3 s on 4 vCPUs (AMD EPYC).", "Together these used 38 vCPU-hours."]}}